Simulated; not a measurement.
{"formula": "KCoScBr6", "space_group": "C2", "property": "relaxed structure and formation energy", "method": {"name": "r²SCAN+U+rVV10 (U = 2.3 eV on Co)", "program": "dft", "known_error": "On oxides and halides with a U in our tests, it missed measured formation enthalpies by 0.03 eV per atom and volumes by 2% on average. Its competing phases and elements may have used any of our builds. Put on one zero, their energies agreed within 0.13 meV per atom in nine of ten, but about one magnetic run in fifty ended in another state."}, "notes": ["A learned potential took the relaxation's first steps, and DFT finished it. No distortion of lower symmetry was looked for, except any that an order of spins or orbitals brings, so the crystal may be unstable against one.", "The hull is built from a list of measured and predicted phases of these elements, in the same method. Most of those were relaxed by a learned potential and then loosely by DFT, which in a few left the potential's cell as it was.", "The energies of the metals with a U, and of O₂, F₂ and Cl₂, each have a shift that is fitted to measured formation enthalpies.", "A label such as Br1 counts that element's sites, in the structure's order.", "The crystal's structure is within 0.1 Å of space group P312.", "Our list of phases has no other structure of this formula, so none was compared.", "Its gap is called direct or indirect in the zone of the magnetic cell, which is twice as large as the crystal's primitive cell and folds its bands.", "In our tests on five chlorides and bromides, the gap in r²SCAN with a U was up to 1.5 eV too narrow.", "r²SCAN+U+rVV10 can choose the wrong magnetic order, or give one to a crystal that really has none.", "With a U, an order of the d orbitals can distort a crystal far more than it really does."], "caution": "Some of these results are doubtful; see the notes after them.", "structure": {"cell": {"a": 6.771, "b": 11.768, "c": 7.027, "beta": 90.19}, "sites": [["K", "2a", 0, 0, 0], ["Co", "2b", 0, 0.6665, 0.5], ["Sc", "2b", 0, 0.3336, 0.5], ["Br", "4c", 0.1259, 0.5023, 0.7177], ["Br", "4c", 0.1805, 0.8145, 0.714], ["Br", "4c", 0.1884, 0.1838, 0.7156]], "relaxed_in": "r²SCAN+U+rVV10 (U = 2.3 eV on Co)", "before_relaxation": {"source": "a calculated one from the Alexandria database", "space_group": "P312", "cell": {"a": 6.849, "c": 7.373}, "sites": [["K", "1a", 0, 0, 0], ["Co", "1d", "1/3", "2/3", 0.5], ["Sc", "1f", "2/3", "1/3", 0.5], ["Br", "6l", 0.0066, 0.3771, 0.7059]]}}, "values": {"formation_energy_eV_per_atom": -1.519, "energy_above_hull_meV_per_atom": 27, "band_gap_eV": 2.96, "gap_is_direct": false, "least_direct_gap_eV": 3.0, "density_g_per_cm3": 3.69, "volume_Å3_per_atom": 31.11, "magnetic_order": "antiferromagnetic", "kind_of_order_is_decided_in_this_method": false, "net_moment_μB_per_formula_unit": 0.0, "dimensions_of_bonding": 3, "is_polar": false, "nearest_neighbours_Å": {"Co–Br": 2.6, "Sc–Br": 2.65, "K–Br": 3.21}, "neighbours": {"K": "6 Br at 3.21 Å [KBr₆ octahedron, angles 85 to 95°]", "Co": "6 Br (2 at 2.60 and 4 at 2.61 Å) [CoBr₆ octahedron, angles 84 to 98°]", "Sc": "6 Br at 2.65 Å [ScBr₆ octahedron, angles 83 to 97°]", "Br1": "1 Co at 2.61 Å, 1 Sc at 2.65 Å (Co–Br–Sc 96°) and 1 K at 3.21 Å", "Br2": "1 Co at 2.60 Å, 1 Sc at 2.65 Å (Co–Br–Sc 96°) and 1 K at 3.21 Å", "Br3": "1 Co at 2.61 Å, 1 Sc at 2.65 Å (Co–Br–Sc 96°) and 1 K at 3.21 Å"}, "shortest_distances_of_other_pairs_Å": {"Co–Sc": 3.92}, "lowest_mixture_of_other_formulas": [{"formula": "K3ScBr6", "space_group": "P2_1/c", "share_of_atoms": 0.37, "formation_energy_eV_per_atom": -2.0, "structure_is_by_analogy": true}, {"formula": "CoBr2", "space_group": "P-3m1", "share_of_atoms": 0.333, "formation_energy_eV_per_atom": -0.679, "structure_is_from": "the Materials Project"}, {"formula": "ScBr3", "space_group": "R-3", "share_of_atoms": 0.296, "formation_energy_eV_per_atom": -1.954, "structure_is_by_analogy": true}], "energy_above_that_mixture_meV_per_atom": 27}, "notes_on_the_results": {"notes": ["The lowest orders that were compared lie within 1 meV per magnetic atom of each other, so in this method the crystal would order only below about 10 K, if at all, unless other pairs of spins couple more strongly.", "The crystal's relaxation began in space group P312 with 9 atoms in the primitive cell, and didn't keep that symmetry.", "Through its 6 Br, Co shares edges with 3 Sc. Through its 6 Br, Sc shares edges with 3 Co. That count leaves out K.", "The formation energy is relative to bcc K, Co's fitted energy, hcp Sc (ferromagnetic in r²SCAN+rVV10, unlike the real metal; the moments lower that metal by about 40 meV per Sc atom) and solid Br₂.", "The magnetic order is undecided, since the lowest states are too close to rank with confidence.", "The gap depends on the order: in r²SCAN+U+rVV10 and on the same k-points, another state, with a net moment of 3.0 μB per formula unit, has a gap that is 0.07 eV narrower.", "Occupations of the d shells' natural orbitals, out of 1 for each spin, with U = 2.3 eV on Co: Co, majority 1.00 × 5 and minority 1.00, 0.99, 0.14 × 2, 0.03.", "The electrons with a U may settle in several states, and this is the lowest that a search found in this cell. The orbitals with a U have less symmetry than the starting structure, and the atoms were free to follow."]}, "run_times": {"relaxation_and_ground_state": ["The learned potential PET-OMat, first guess at the structure, which DFT may not use (9 atoms): 6 s on 4 vCPUs (AMD EPYC).", "r²SCAN+U+rVV10 single point (9 atoms, 4×4×4 k-mesh, spin-polarised): 80 s on 4 vCPUs (Intel Xeon).", "r²SCAN+U+rVV10 search for the lowest filling of the orbitals, 4 runs (spin-polarised, light settings): from 58 s (18 atoms, 6 k-points) to 5.9 min (9 atoms, 12 k-points) on 4 vCPUs (Intel Xeon), summing to 16 min.", "r²SCAN+U+rVV10 single point, 17 runs: from 11 s (9 atoms, 3×3×3 k-mesh, light settings) to 53 s (9 atoms, 4×4×4 k-mesh, spin-polarised) on 4 vCPUs (Intel Xeon), summing to 8.1 min.", "r²SCAN+U+rVV10 single point, 4 runs (18 atoms, 12 k-points, spin-polarised, light settings): 7 to 19 s each on 16 vCPUs, summing to 51 s.", "r²SCAN+U+rVV10 relaxation, 7 runs (spin-polarised): from 27 s (9 atoms, 32 k-points, 6 steps) to 96 s (18 atoms, 90 k-points, 2 steps) on 16 vCPUs (Intel Xeon), summing to 5.2 min.", "r²SCAN+U+rVV10 single point with band energies, 2 runs (18 atoms, 90 k-points, spin-polarised): 61 s (bands at 95 k-points) and 64 s (bands at 52 k-points) on 16 vCPUs (AMD EPYC).", "Together these used 3.9 vCPU-hours."]}}